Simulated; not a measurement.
{"formula": "Rb3Ho2BiS6", "space_group": "C2/m", "property": "electric field gradients and quadrupole couplings", "method": {"name": "r²SCAN+rVV10", "program": "our DFT code", "known_error": "In our tests on 74 crystals, 83 quadrupole couplings of various elements lay typically 10% from the measured ones, and within 25% four times in five, though small ones can be far off."}, "notes": ["The gradients are for atoms at rest. Vzz is the tensor's principal value of largest size. A coupling is the size of eQVzz/h, for the isotope's tabulated quadrupole moment Q (Stone, IAEA, INDC(NDS)-0833, 2021, and for Bi arXiv:2503.19488). A site's number counts its element's sites in the structure's order. The gradients are calculated with harder PAW data than usual, which can change the gradients at elements other than Bi by about a tenth.", "Spin–orbit coupling is left out, which can move the gradients at and beside Bi. In our tests it moved some heavy elements' by next to nothing, and Bi's in Bi₂Se₃ by over half.", "Any hyperfine field from the 4f moments of Ho is left out.", "The remaining notes are on the crystal's structure and ground state.", "Ho is calculated as trivalent, with its 4f electrons held in the core, so their moment and levels are left out. Its PAW file is pslibrary's, regenerated with an added f projector that was set by agreement with VASP.", "Without spin–orbit coupling, the gap in r²SCAN+rVV10 of a compound of Pb, Bi or Po can be far wider than the real one, as it is in PbTe and Bi₂Te₃."], "values": {"sites": {"Rb1": {"Vzz_1e21_V_per_m2": -6.57, "asymmetry": 0.1, "isotope": "87Rb", "quadrupole_coupling_size_MHz": 21.2, "highest_NQR_line_MHz": 10.6}, "Rb2": {"Vzz_1e21_V_per_m2": -6.54, "asymmetry": 0.05, "isotope": "87Rb", "quadrupole_coupling_size_MHz": 21.1, "highest_NQR_line_MHz": 10.6}, "Ho": {"Vzz_1e21_V_per_m2": null}, "Bi": {"Vzz_1e21_V_per_m2": -5.3, "asymmetry": 0.04, "Vzz_axis": "at 57° to its shortest bond (to S)", "isotope": "209Bi", "quadrupole_coupling_size_MHz": 54.1, "highest_NQR_line_MHz": 9.01}, "S1": {"Vzz_1e21_V_per_m2": 5.46, "asymmetry": 0.05, "isotope": "33S", "quadrupole_coupling_size_MHz": 9.16, "highest_NQR_line_MHz": 4.58}, "S2": {"Vzz_1e21_V_per_m2": 5.47, "asymmetry": 0.03, "isotope": "33S", "quadrupole_coupling_size_MHz": 9.18, "highest_NQR_line_MHz": 4.59}}}, "structure": {"cell": {"a": 7.037, "b": 12.185, "c": 7.953, "beta": 107.15}, "sites": [["Rb", "2a", 0, 0, 0], ["Rb", "4g", 0, 0.3364, 0], ["Ho", "4h", 0, 0.167, 0.5], ["Bi", "2d", 0, 0.5, 0.5], ["S", "4i", 0.2219, 0, 0.6948], ["S", "8j", 0.2369, 0.3285, 0.696]], "relaxed_in": "r²SCAN+rVV10", "starting_structure": "a calculated one from the Alexandria database"}, "ground_state": {"method": "r²SCAN+rVV10", "program": "our DFT code", "energy_above_hull_meV_per_atom": 0, "magnetic_order_without_4f_moments": "none"}, "notes_on_the_results": {"notes": ["In 10²¹ V/m², Vzz comes out as +4.35 (asymmetry 0.03) at Ho. That isn't given as a value, since the 4f electrons are frozen as a round shell, which leaves out their own gradient.", "By Löwdin's projections, Bi's p orbital along the axis of Vzz holds 0.73 electrons, and the two across it 0.69 each on average. These counts move charge from anions to cations, so they compare only between sites with like neighbours, and to about 0.03 electron. In our tests an imbalance of under 0.2 electron followed the gradient poorly."]}, "run_times": {"this_property": ["Our DFT code, r²SCAN+rVV10 single point with electric field gradients (12 atoms, 135 k-points, 800 eV cutoff): 47 s on 16 vCPUs (Intel Xeon).", "Our DFT code, r²SCAN+rVV10 single point (12 atoms, 135 k-points): 16 s on 16 vCPUs (Intel Xeon).", "Together these used 17 vCPU-minutes."]}}